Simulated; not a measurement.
{"formula": "CdSnP2", "space_group": "I-42d", "property": "relaxed structure and ground state", "method": {"name": "PBE", "program": "VASP 6.6.1", "in_general": "The crystal is relaxed with density functional theory in VASP, a plane-wave PAW code, using PBE, a GGA functional, with spin. DFT starts from a learned potential's guess (PET-MAD or PET-OMat) where that lies near the starting structure, and from the starting structure too where the guess goes far. A few collinear magnetic orders are tried wherever a moment survives, and the relaxation keeps the starting symmetry unless such an order lowers it. All this is at 0 K, for perfectly ordered crystals, without zero-point energy, spin–orbit coupling, a Hubbard U or long-range dispersion forces. VASP gives the energies, forces and stresses, and our own optimiser moves the atoms and the cell, with the stress corrected for the finite cutoff."}, "structure": {"cell": {"a": 5.977, "c": 11.722}, "sites": [["Cd", "4a", 0, 0, 0], ["Sn", "4b", 0, 0, 0.5], ["P", "8d", 0.2562, 0.25, 0.125]], "relaxed_in": "PBE", "starting_structure": "a calculated one from the Materials Project", "before_relaxation": {"space_group": "I-42d", "cell": {"a": 5.931, "c": 11.618}, "sites": [["Cd", "4a", 0, 0, 0], ["Sn", "4b", 0, 0, 0.5], ["P", "8d", 0.2582, 0.25, 0.125]]}}, "values": {"volume_Å3_per_atom": 26.18, "density_g_per_cm3": 4.65, "formation_energy_eV_per_atom": -0.123, "band_gap_eV": 0.25, "least_direct_gap_eV": 0.25, "magnetic_order": "none"}, "notes_on_the_results": {"notes": ["Relaxed CdSnP₂: space group I-42d, 8 atoms in the primitive cell, 26.18 Å³ per atom, 4.65 g/cm³", "Neighbours: Cd has 4 P at 2.59 Å [CdP₄ tetrahedron]. Sn has 4 P at 2.55 Å [SnP₄ tetrahedron]. P has 2 Sn at 2.55 Å and 2 Cd at 2.59 Å.", "Formation energy: −0.123 eV per atom, from hcp Cd (space group P6_3/mmc), grey Sn (space group Fd-3m) and black P (space group Cmce; measured enthalpies start from red P or else from white P, which lies higher).", "Magnetism: no moments survive from a start with parallel spins.", "Band gap (PBE): 0.25 eV, direct, at Γ."]}, "run_times": {"this_calculation": ["VASP, PBE single point, 3 runs (8 atoms): from 18 s (3×3×3 k-mesh, spin-polarised, light settings) to 36 s (128 k-points) on 16 vCPUs, summing to 88 s.", "The learned potential PET-OMat, finite-difference Hessian to precondition DFT's relaxation (8 atoms): 9 s on 4 vCPUs (AMD EPYC).", "VASP, PBE relaxation (8 atoms, 75 k-points, 2 steps): 49 s on 16 vCPUs (AMD EPYC).", "VASP, PBE single point with band energies (8 atoms, 5×5×5 k-mesh, bands at 76 k-points): 97 s on 16 vCPUs (AMD EPYC).", "Together these used 63 vCPU-minutes."]}}